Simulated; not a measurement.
{"formula": "Pd2Si", "space_group": "P-62m", "property": "the elastic constants, and the bulk, shear and Young's moduli, in a hybrid", "method": {"name": "small strains in a hybrid, starting from the crystal as relaxed in r²SCANh", "program": "dft", "run_in": "r²SCANh", "as_run": ["The DFT code strained the relaxed crystal in r²SCANh. Its stresses are corrected for a coarse k-mesh by runs of r²SCAN. r²SCAN has next to no gap there, so that correction is rough. With unscreened exchange a metal's shear constants may be further off."], "in_general": "The crystal is strained slightly along each independent direction, in the hybrid that relaxed it and its own magnetic order. Each cell's atoms are relaxed on a coarse k-mesh, and r²SCAN's change of stress on a fine one corrects for that, except in a magnetic or correlated insulator, or where a strain nearly closes r²SCAN's gap. The moduli are Hill's means at 0 K. The DFT code relaxes the crystal and each strained cell's atoms, and gives the stresses. Our own scripts combine them and fit the constants."}, "caution": "Some of these results are doubtful; see the notes after them.", "structure": {"cell": {"a": 6.439, "c": 3.506}, "sites": [["Pd", "3f", 0.3936, 0, 0], ["Pd", "3g", 0.7354, 0, 0.5], ["Si", "1a", 0, 0, 0], ["Si", "2d", "1/3", "2/3", 0.5]], "relaxed_in": "r²SCANh", "starting_structure": "a measured one from the Crystallography Open Database"}, "values": {"bulk_modulus_in_GPa": 198, "shear_modulus_in_GPa": 55, "Young's_modulus_in_GPa": 152}, "notes_on_the_results": {"notes": ["The DFT code strained the relaxed crystal in r²SCANh. Its stresses are corrected for a coarse k-mesh by runs of r²SCAN. r²SCAN has next to no gap there, so that correction is rough. With unscreened exchange a metal's shear constants may be further off.", "Elastic constants in GPa (atoms relaxed under strains of about 2%, x along a and y in the plane of a and b): C₁₁ = 259, C₁₂ = 192, C₁₃ = 169, C₃₃ = 220, C₄₄ = 109.", "A polycrystal, by Hill's mean: bulk modulus 198 GPa, shear modulus 55.4 GPa, Young's modulus 152 GPa, Poisson's ratio 0.37. The crystal is so anisotropic that the mean is only a rough guide, since Reuss's and Voigt's bounds put the shear modulus between 46.7 and 64.2 GPa.", "With 200 k-points on the coarse mesh in place of 112, the bulk and shear moduli are 197 and 55.6 GPa, and single strains' stiffnesses move by up to 13%.", "Held at the hybrid's lattice and not its own, and with its atoms relaxed, r²SCAN gives a bulk modulus of 201 GPa and a shear modulus of 55.6 GPa."], "on_the_method": {"caveats": ["With 200 k-points on the coarse mesh in place of 112, the bulk and shear moduli are 197 and 55.6 GPa, and single strains' stiffnesses move by up to 13%."]}}, "run_times": {"this_calculation": ["r²SCAN relaxation in a fixed cell for the elastic constants, 5 runs (9 atoms, 1,296 k-points): from 19 s (3 steps) to 4.0 min (5 steps) on 16 vCPUs, summing to 7.5 min.", "r²SCANh relaxation in a fixed cell for the elastic constants, 4 runs (9 atoms, 112 k-points): from 64 s to 2.4 min (both of those: 3 steps) on 16 vCPUs (AMD EPYC), summing to 7.9 min.", "r²SCAN single point for the elastic constants, 10 runs (9 atoms): from 4 s (112 k-points) to 27 s (200 k-points) on 4 vCPUs, summing to 2.4 min.", "r²SCAN single point for the elastic constants, 2 runs (9 atoms, 1,296 k-points): 23 to 34 s each on 16 vCPUs.", "r²SCANh single point for the elastic constants, 4 runs (9 atoms, 200 k-points): 27 s to 2.1 min each on 16 vCPUs (AMD EPYC), summing to 4.6 min.", "Together these used 5.7 vCPU-hours."]}}